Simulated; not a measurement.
{"formula": "Ta2Pd5Pt5", "space_group": "C2/m", "property": "plasma frequency and Fermi velocity", "method": {"name": "r²SCAN", "program": "The DFT code and BoltzTraP2 26.3.1", "known_error": "In our tests on 28 metals, its plasma frequencies missed the measured ones by 13% in the median and were mostly too high, most of all in the magnets Fe and FeSn, at 1.7 and 2.6 times the measured."}, "notes": ["BoltzTraP2 interpolated the bands from 2378 irreducible k-points. The sums over the Fermi surface are at 300 K, without spin–orbit coupling. The plasma frequency is Drude's, unscreened. All electrons are taken to have one mean free path λ, which isn't calculated. Correlations that make electrons heavier are left out."], "structure": {"cell": {"a": 11.776, "b": 3.918, "c": 8.852, "beta": 115.78}, "sites": [["Ta", "4i", 0.0855, 0, 0.7548], ["Pd", "2a", 0, 0, 0], ["Pd", "4i", 0.1648, 0, 0.5017], ["Pd", "4i", 0.2553, 0, 0.254], ["Pt", "2d", 0, 0.5, 0.5], ["Pt", "4i", 0.3327, 0, 0.9979], ["Pt", "4i", 0.4247, 0, 0.7493]], "relaxed_in": "r²SCAN", "starting_structure": "a calculated one from the Alexandria database"}, "values": {"plasma_frequency_eV": 2.88, "rms_fermi_velocity_1e5_m_per_s": 3.22, "resistivity_times_mean_free_path_1e-16_ohm_m2": 21.1, "lowest_plasma_frequency_eV": 2.67, "highest_plasma_frequency_eV": 3.13, "resistivity_times_mean_free_path_along_best_axis_1e-16_ohm_m2": 18.0, "resistivity_times_mean_free_path_along_worst_axis_1e-16_ohm_m2": 24.2}, "ground_state": {"method": "r²SCAN", "program": "dft", "energy_above_hull_meV_per_atom": 0, "magnetic_order": "none"}, "notes_on_the_results": {"notes": ["The plasma frequency is 3.13 eV along b, 2.82 at 8° from [10−1] and 2.67 at 9° from [101], with a root mean square of 2.88. On their own k-mesh, these sums have 0.47 states per eV and atom at the Fermi level.", "The resistivity times λ is 18.0 × 10⁻¹⁶ Ω m² along b, 22.0 at 15° from a and 24.2 at 15° from the normal to the ab plane, with a harmonic mean of 21.1."]}, "run_times": {"this_property": ["r²SCAN single point with band energies, 9 runs (12 atoms, 240 k-points): from 15 s (bands at 124 k-points) to 35 s (bands at 320 k-points) on 16 vCPUs (AMD EPYC), summing to 4.1 min.", "BoltzTraP2, band interpolation and Boltzmann transport, 4 runs (12 atoms, 6 bands): from 4 s (124 irreducible k-points) to 30 s (2,378 irreducible k-points) on 4 vCPUs (AMD EPYC), summing to 46 s.", "Together these used 68 vCPU-minutes."]}}